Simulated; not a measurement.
{"formula": "TeO2", "space_group": "C2/c", "property": "refractive index and optical absorption", "method": {"name": "r²SCAN+rVV10 by independent particles, moved to HSE06's gap, without excitons, local fields, phonons or spin–orbit coupling", "program": "dft", "known_error": "In our tests on 54 crystals with direct gaps over 1.2 eV, it missed the refractive index measured below the gap by 3% on average, while Abbe numbers were about a quarter too high, and absorption near the edge was often only half the measured."}, "notes": ["Local fields would lower the index and the absorption most for light polarised perpendicular to its chains.", "The onsets share the error of HSE06's gap. In our tests on 150 semiconductors to which it gave 1 to 4 eV, HSE06 missed the measured gap by 0.3 eV on average, and was up to about 1 eV too narrow in ionic ones.", "Coordinates of k are in the reciprocal axes of the conventional cell.", "The remaining notes are on the crystal's structure and ground state.", "The gap in r²SCAN+rVV10 is typically 20 to 30% too narrow, by our tests."], "values": {"refractive_index_at_long_wavelengths": 2.12, "electronic_permittivity": 4.51, "refractive_index_at_589_nm": 2.19, "refractive_index_at_589_nm_by_polarisation": {"along b": 1.99, "at 22° from a": 2.21, "at 33° from c": 2.35}, "birefringence_at_long_wavelengths": 0.317, "birefringence_at_589_nm": 0.357, "abbe_number": 24, "onset_of_direct_absorption_at_1_per_μm_eV": 4.79, "onset_above_band_gap_eV": 1.02, "onset_of_direct_absorption_at_10_per_μm_eV": 4.81, "direct_absorption_at_589_nm_per_μm": 0, "efficiency_of_an_ideal_solar_cell_0.5_μm_thick_by_direct_absorption_percent": 0.0}, "measured": ["Measured on TeO2 (alpha, tetragonal paratellurite, P41212): electronic permittivity 5.38 (single crystal, along c, 300 K, FT-IR reflectance).", "Measured on TeO2 (P41212): refractive index 2.35.", "Measured on TeO2 (P41212): refractive index 2.26 (in the basal plane).", "Measured on TeO2 (tellurite, Pbca): size of the birefringence 0.35 (single crystal, at 671 nm)."], "structure": {"cell": {"a": 7.236, "b": 4.925, "c": 5.256, "beta": 101}, "sites": [["Te", "4e", 0, 0.1785, 0.25], ["O", "8f", 0.1559, 0.0791, 0.6155]], "relaxed_in": "r²SCAN+rVV10", "starting_structure": "a calculated one from the Alexandria database"}, "ground_state": {"method": "r²SCAN+rVV10", "program": "dft", "energy_above_hull_meV_per_atom": 11, "magnetic_order": "none"}, "notes_on_the_results": {"notes": ["Every transition is moved up by 0.81 eV, which makes the least direct gap 4.79 eV, as in HSE06. The band gap in HSE06 is 3.77 eV, and without phonons nothing is absorbed between the two.", "The transition across r²SCAN+rVV10's least direct gap, at a point near k = (0.41, 0.2, 0.07), is allowed: its Kane energy 2|p|²/m is 1.06 eV, as a mean over polarisations.", "The polarisations' onsets lie close together: their spread, from where one reaches 1 per μm to where all do, is 0.01 eV.", "Up to 12 eV, the mean ε₂, smoothed, has peaks of 6.0 at 6.1 eV, 6.3 at 6.9 eV and 5.4 at 9.1 eV.", "The remaining notes are on the crystal's structure and ground state.", "The crystal lies 11 meV per atom above another structure of this formula, a measured one (COD 1530871) in space group P4_32_12, whose strongest bonds, judged by their lengths, form a three-dimensional network."]}, "run_times": {"this_property": ["HSE06 single point with band energies (6 atoms, 75 k-points, bands at 5 k-points): 10 s on 16 vCPUs (AMD EPYC).", "r²SCAN+rVV10 single point with independent-particle optics, 2 runs (6 atoms, 192 k-points): 10 s (1 k-point for the optics, 12 empty bands) and 1.9 min (20 empty bands) on 4 vCPUs (AMD EPYC).", "Together these used 11 vCPU-minutes."]}}